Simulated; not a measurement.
{"formula": "Au6Ga2Al", "space_group": "P-62m", "property": "electric field gradients and quadrupole couplings", "method": {"name": "r²SCAN", "program": "dft", "known_error": "These runs use's own PAW data, which differ from the ground state's."}, "notes": ["The gradients are for atoms at rest. Vzz is the tensor's principal value of largest size. A coupling is the size of eQVzz/h, for the isotope's tabulated quadrupole moment Q (Stone, IAEA, INDC(NDS)-0833, 2021). A site's number counts its element's sites in the structure's order.", "Spin–orbit coupling is left out, which can move the gradients at and beside Au. In our tests it moved some heavy elements' by next to nothing, and Bi's in Bi₂Se₃ by over half."], "caution": "Some of these results are doubtful; see the notes after them.", "structure": {"cell": {"a": 6.759, "c": 3.977}, "sites": [["Au", "3f", 0.2576, 0, 0], ["Au", "3g", 0.6027, 0, 0.5], ["Ga", "2c", "1/3", "2/3", 0], ["Al", "1b", 0, 0, 0.5]], "relaxed_in": "r²SCAN", "starting_structure": "a calculated one from the Alexandria database"}, "values": {"sites": {"Au1": {"Vzz_1e21_V_per_m2": 7.14, "asymmetry": 0.64, "Vzz_axis": "along c", "isotope": "197Au", "quadrupole_coupling_size_MHz": 94.4, "highest_NQR_line_MHz": 50.3}, "Au2": {"Vzz_1e21_V_per_m2": 4.93, "asymmetry": 0.41, "Vzz_axis": "at right angles to c", "isotope": "197Au", "quadrupole_coupling_size_MHz": 65.2, "highest_NQR_line_MHz": 33.5}, "Ga": {"Vzz_1e21_V_per_m2": 5.82, "asymmetry": 0.0, "isotope": "69Ga", "quadrupole_coupling_size_MHz": 24.1, "highest_NQR_line_MHz": 12.0}, "Al": {"Vzz_1e21_V_per_m2": -0.94, "asymmetry": 0.0, "isotope": "27Al", "quadrupole_coupling_size_MHz": 3.32, "highest_NQR_line_MHz": 0.995}}}, "ground_state": {"method": "r²SCAN", "program": "dft", "energy_above_hull_meV_per_atom": 95, "magnetic_order": "none"}, "notes_on_the_results": {"notes": ["By Löwdin's projections in the DFT code, Au1's d orbitals hold 9.63 electrons, and dxy + dx²−y² − (dxz + dyz)/2 − dz² is −0.03, with z along the axis of Vzz; Au2's d orbitals hold 9.69 electrons, and dxy + dx²−y² − (dxz + dyz)/2 − dz² is −0.01, with z along the axis of Vzz. These counts move charge from anions to cations, so they compare only between sites with like neighbours, and to about 0.03 electron. A positive imbalance makes Vzz more positive, but uneven p orbitals, which aren't counted, often outweigh it.", "The gradient at Au1 and Au2 is less sure than the known error says. Those of linear gold(I) were 11 to 38% too small, and those of square-planar gold(III) up to 1.9 mm/s off, most of all where the measured one is near zero.", "At Ga and Al, a coarser mesh of k-points may change the gradient by up to a quarter, or by 0.04 × 10²¹ V/m² where it is small.", "The remaining notes are on the crystal's structure and ground state.", "Started from a learned potential's guess instead, DFT relaxes the crystal into another form, with space group P-62m and 16.94 Å³ per atom, which is 19 meV per atom lower, and which the energy above the hull doesn't count."]}, "run_times": {"this_property": ["r²SCAN single point with electric field gradients (9 atoms, 3,024 k-points): 1.9 min on 4 vCPUs (Intel Xeon).", "r²SCAN single point with electric field gradients on a coarser k-mesh as a check (9 atoms, 1,600 k-points): 53 s on 4 vCPUs (Intel Xeon).", "r²SCAN single point (9 atoms, 832 k-points): 47 s on 4 vCPUs (Intel Xeon).", "Together these used 14 vCPU-minutes."]}}